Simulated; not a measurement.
{"material": "amorphous Hf₀.₈La₀.₂O₁.₉ on In₂AsP", "family": "amorphous insulators on silicon, germanium and other cubic channels", "design": {"channel": "In2AsP", "host": "Hf", "guest": "La", "share": 0.2, "nitrogen": 0}, "what": "one periodic stack of amorphous Hf₀.₈La₀.₂O₁.₉ and In₂AsP(001), with two interfaces", "formula": "Hf40In48La10As20O107P20", "method": "A stack is periodic, with two abrupt interfaces on In₂AsP(001), and has no native oxide, interlayer, hydrogen or fixed charge. Both of the channel's faces end in In. The insulator has just enough extra anions to take the electrons of the faces' cut bonds. The channel is an unstrained, ordered cell of eight atoms, and not a random alloy. The insulator was melted and quenched between the faces by the learned potential PET-MAD, with every mass set to 25 u, under restraints that keep the channel whole, its back bonds free of anions, the anions apart and the film unpolarised. Then r²SCAN relaxed it for up to about eight steps at one k-point, with the channel's inner planes held, and lined up the two sides by the potentials at their atoms. The insulator's edges are medians over 6 cells of the glass alone, which PET-MAD quenched and r²SCAN relaxed. They are from PBE0 with 1/ε∞ of exact exchange, in one snapshot of PET-MAD's zero-point and 300 K vibrations. The channel's edges are HSE06's at r²SCAN's lattice, with the valence edge raised as spin–orbit coupling raises r²SCAN's. The code is our DFT code, but for the channel's lattice and spin–orbit shift and the glass's ε∞, which are VASP's.", "check_against_measurements": {"summary": "This method failed its check, against internal photoemission from one group on 12 channels and photoemission from seven groups on silicon. Between channels, a change in the insulator's conduction edge over the channel's valence edge was 0.68 eV off (root mean square), where 0.5 was allowed and predicting no change gives 0.70. A change of insulator was 0.69 eV off for electrons, against 0.64, and 0.87 for holes, against 0.92. Without silica, both were about twice as far off as predicting no change. Against internal photoemission, the conduction edges of insulators other than silica lay 0.5 eV too low on silicon, on average, and 0.5 eV too high on germanium. Barriers for holes were 0.7 eV too high on average, and Al₂O₃'s and HfO₂'s on silicon 0.9 to 2.3 eV too high. Nine of the alloy channels weren't compared, SiGe among them. The channel's gap, which the barrier for electrons subtracts, is unchecked, as are the density, the permittivity and the bonds.", "properties": {}}, "caveats": ["The potential feels no long-range field, and it sets where the ions near the interface end up, and so the interface's dipole. Melting eight pairs again in r²SCAN moved their mean barriers by up to 0.7 eV, and the standard errors leave that out.", "A stack has a gap if r²SCAN gives it over 0.3 eV at its one k-point. The others are averaged in, and the mean is unsound if they are the majority.", "By our own rule, a cell is partly crystallised if its cations' strongest Bragg peak is over half a perfect crystal's. Glassy ones have 0.15 to 0.4 of it, and some lie between.", "The hybrid's gaps of these glasses can miss those of real films by about 2 eV either way. Silica's is 9.9 eV against a measured 8.9 (Afanas'ev and Stesmans, 2000)."], "this_stack": {"electron_barrier_ev": 3.278, "hole_barrier_ev": 2.191, "r2scan_gap_at_one_k_point_ev": 1.495}, "mean_of_all_stacks": {"electron_barrier_ev": 3.024, "hole_barrier_ev": 2.449, "percent_with_a_gap": 100.0}, "partly_crystallised": false, "strongest_bragg_peak_of_the_cations": 0.354, "mean_atom_of_the_channel_faces": {"bonds_to_insulator_anions": 2.25, "bonds_to_insulator_cations": 0.0, "bonds_along_the_face": 0.0, "share_with_under_four_bonds": 0.0}, "largest_force_left_ev_angstrom": 0.418, "quench_ps": 13.8, "structure_from_learned_potential": {"lattice_angstrom": [[12.012, 0.0, 0.0], [0.0, 12.012, 0.0], [0.0, 0.0, 32.648]], "sites_fractional": [["In", 0.0125, 0.0007, 0.4523], ["In", 0.2148, 0.2337, 0.4563], ["In", 0.9875, 0.4532, 0.47], ["In", 0.2704, 0.7742, 0.4468], ["In", 0.4954, 0.0008, 0.4511], ["In", 0.7555, 0.261, 0.4677], ["In", 0.4635, 0.4623, 0.4708], ["In", 0.7942, 0.7886, 0.4643], ["P", 0.111, 0.3714, 0.4122], ["As", 0.3672, 0.1329, 0.4103], ["P", 0.1242, 0.8747, 0.4057], ["As", 0.3834, 0.6116, 0.4163], ["P", 0.6199, 0.3739, 0.4214], ["As", 0.8671, 0.1278, 0.416], ["P", 0.6398, 0.8776, 0.4162], ["As", 0.8813, 0.6182, 0.4231], ["In", 0.9967, 0.2443, 0.3667], ["In", 0.2474, 0.003, 0.3646], ["In", 0.9973, 0.7391, 0.368], ["In", 0.2428, 0.4974, 0.3686], ["In", 0.5083, 0.2545, 0.3685], ["In", 0.7471, 0.0026, 0.3671], ["In", 0.5115, 0.7496, 0.3699], ["In", 0.7444, 0.5023, 0.3723], ["P", 0.125, 0.125, 0.3219], ["As", 0.375, 0.375, 0.3219], ["P", 0.125, 0.625, 0.3219], ["As", 0.375, 0.875, 0.3219], ["P", 0.625, 0.125, 0.3219], ["As", 0.875, 0.375, 0.3219], ["P", 0.625, 0.625, 0.3219], ["As", 0.875, 0.875, 0.3219], ["In", 0.004, 0.0, 0.2759], ["In", 0.246, 0.25, 0.2759], ["In", 0.004, 0.5, 0.2759], ["In", 0.246, 0.75, 0.2759], ["In", 0.504, 0.0, 0.2759], ["In", 0.746, 0.25, 0.2759], ["In", 0.504, 0.5, 0.2759], ["In", 0.746, 0.75, 0.2759], ["P", 0.125, 0.375, 0.2299], ["As", 0.375, 0.125, 0.2299], ["P", 0.125, 0.875, 0.2299], ["As", 0.375, 0.625, 0.2299], ["P", 0.625, 0.375, 0.2299], ["As", 0.875, 0.125, 0.2299], ["P", 0.625, 0.875, 0.2299], ["As", 0.875, 0.625, 0.2299], ["In", 0.004, 0.25, 0.184], ["In", 0.246, 0.0, 0.184], ["In", 0.004, 0.75, 0.184], ["In", 0.246, 0.5, 0.184], ["In", 0.504, 0.25, 0.184], ["In", 0.746, 0.0, 0.184], ["In", 0.504, 0.75, 0.184], ["In", 0.746, 0.5, 0.184], ["P", 0.125, 0.125, 0.138], ["As", 0.375, 0.375, 0.138], ["P", 0.125, 0.625, 0.138], ["As", 0.375, 0.875, 0.138], ["P", 0.625, 0.125, 0.138], ["As", 0.875, 0.375, 0.138], ["P", 0.625, 0.625, 0.138], ["As", 0.875, 0.875, 0.138], ["In", 0.0043, 0.0015, 0.0937], ["In", 0.2493, 0.2504, 0.0912], ["In", 0.9995, 0.5078, 0.0924], ["In", 0.2441, 0.7516, 0.0899], ["In", 0.5011, 0.0045, 0.0906], ["In", 0.745, 0.2519, 0.0941], ["In", 0.4935, 0.5068, 0.0912], ["In", 0.7452, 0.7538, 0.0926], ["P", 0.1153, 0.3741, 0.0487], ["As", 0.3894, 0.1444, 0.04], ["P", 0.137, 0.8988, 0.0449], ["As", 0.3529, 0.6164, 0.0387], ["P", 0.6337, 0.3887, 0.0511], ["As", 0.8649, 0.1178, 0.0495], ["P", 0.6244, 0.877, 0.0473], ["As", 0.8881, 0.649, 0.0437], ["In", 0.9994, 0.236, 0.0077], ["In", 0.2406, 0.0401, 0.9964], ["In", 0.9908, 0.8096, 0.0002], ["In", 0.2066, 0.4879, 0.9927], ["In", 0.5397, 0.2697, 0.9974], ["In", 0.733, 0.0101, 0.9985], ["In", 0.5049, 0.7431, 0.0048], ["In", 0.744, 0.524, 0.0076], ["O", 0.7678, 0.9619, 0.563], ["Hf", 0.6569, 0.7831, 0.5705], ["O", 0.893, 0.1352, 0.6186], ["O", 0.544, 0.5181, 0.7334], ["Hf", 0.7258, 0.0232, 0.8225], ["O", 0.586, 0.7205, 0.9041], ["O", 0.7749, 0.475, 0.9478], ["O", 0.5177, 0.762, 0.7022], ["O", 0.1876, 0.785, 0.5019], ["Hf", 0.9382, 0.9375, 0.5529], ["O", 0.8178, 0.6633, 0.8135], ["O", 0.8404, 0.3622, 0.8765], ["O", 0.6493, 0.8904, 0.8541], ["O", 0.9248, 0.2878, 0.9551], ["Hf", 0.6777, 0.3947, 0.7431], ["O", 0.7132, 0.5654, 0.8778], ["O", 0.6577, 0.16, 0.9735], ["Hf", 0.1022, 0.6381, 0.9097], ["O", 0.6527, 0.0812, 0.6149], ["O", 0.7674, 0.7084, 0.6104], ["O", 0.9179, 0.3909, 0.5779], ["O", 0.5679, 0.6688, 0.8173], ["O", 0.3981, 0.7358, 0.7729], ["Hf", 0.0362, 0.171, 0.6549], ["O", 0.6134, 0.6197, 0.9802], ["O", 0.9551, 0.4754, 0.7999], ["O", 0.2659, 0.6535, 0.7117], ["O", 0.5291, 0.3948, 0.9509], ["O", 0.6359, 0.3675, 0.6809], ["Hf", 0.9323, 0.4252, 0.9238], ["Hf", 0.0526, 0.4189, 0.6133], ["O", 0.969, 0.5623, 0.6284], ["La", 0.9808, 0.364, 0.7348], ["O", 0.6398, 0.1503, 0.6909], ["O", 0.7184, 0.762, 0.5178], ["O", 0.3967, 0.1314, 0.8296], ["Hf", 0.5463, 0.6712, 0.757], ["La", 0.3179, 0.9196, 0.5374], ["Hf", 0.6828, 0.7373, 0.6752], ["O", 0.024, 0.9681, 0.8926], ["O", 0.2931, 0.1984, 0.7549], ["O", 0.0861, 0.7663, 0.647], ["O", 0.3362, 0.3409, 0.4874], ["O", 0.1096, 0.9749, 0.567], ["O", 0.0969, 0.0113, 0.6592], ["La", 0.4571, 0.1687, 0.7223], ["O", 0.3294, 0.3456, 0.5747], ["Hf", 0.0979, 0.4686, 0.8352], ["O", 0.2052, 0.1974, 0.6695], ["Hf", 0.245, 0.2162, 0.8114], ["Hf", 0.6857, 0.7236, 0.8536], ["O", 0.66, 0.8758, 0.6415], ["O", 0.986, 0.7476, 0.7716], ["O", 0.7984, 0.2807, 0.7357], ["Hf", 0.4093, 0.381, 0.9035], ["Hf", 0.1751, 0.8996, 0.6244], ["O", 0.3513, 0.2168, 0.9176], ["Hf", 0.3459, 0.8135, 0.7198], ["O", 0.3143, 0.9814, 0.604], ["O", 0.8809, 0.9265, 0.8243], ["O", 0.6385, 0.1532, 0.8442], ["O", 0.0164, 0.1773, 0.7155], ["O", 0.6404, 0.587, 0.6589], ["O", 0.8409, 0.7805, 0.8846], ["Hf", 0.4243, 0.2412, 0.5334], ["O", 0.741, 0.2933, 0.606], ["Hf", 0.764, 0.1151, 0.7334], ["Hf", 0.8717, 0.6472, 0.74], ["O", 0.7065, 0.7126, 0.7388], ["O", 0.132, 0.0939, 0.4829], ["O", 0.3046, 0.8275, 0.659], ["O", 0.0837, 0.7592, 0.8607], ["O", 0.5609, 0.6489, 0.5686], ["O", 0.4685, 0.8561, 0.9615], ["Hf", 0.6003, 0.2388, 0.635], ["O", 0.5301, 0.1943, 0.5756], ["O", 0.8179, 0.0702, 0.8839], ["O", 0.5611, 0.3347, 0.8773], ["O", 0.7057, 0.4383, 0.8008], ["O", 0.1265, 0.3316, 0.8032], ["O", 0.811, 0.497, 0.7227], ["Hf", 0.1248, 0.684, 0.5421], ["O", 0.4079, 0.5602, 0.6276], ["La", 0.9902, 0.1057, 0.8389], ["Hf", 0.8676, 0.9282, 0.9123], ["O", 0.7061, 0.9351, 0.9406], ["O", 0.4513, 0.543, 0.8961], ["La", 0.4661, 0.9669, 0.6419], ["Hf", 0.1677, 0.8771, 0.9023], ["O", 0.8318, 0.0123, 0.6937], ["Hf", 0.9345, 0.7275, 0.6259], ["Hf", 0.5657, 0.8913, 0.9161], ["Hf", 0.1258, 0.1485, 0.5447], ["O", 0.29, 0.9127, 0.8632], ["O", 0.1377, 0.1761, 0.9738], ["O", 0.9759, 0.5517, 0.8765], ["O", 0.1958, 0.4252, 0.6467], ["Hf", 0.8579, 0.242, 0.5646], ["O", 0.2258, 0.763, 0.5815], ["O", 0.1149, 0.5435, 0.5007], ["O", 0.249, 0.7271, 0.9112], ["O", 0.2698, 0.3955, 0.9441], ["O", 0.1543, 0.5302, 0.5767], ["O", 0.2498, 0.9944, 0.9361], ["O", 0.061, 0.5278, 0.9556], ["Hf", 0.4753, 0.5107, 0.5717], ["O", 0.3607, 0.3404, 0.8432], ["O", 0.1374, 0.09, 0.7971], ["O", 0.515, 0.1014, 0.5045], ["O", 0.8562, 0.722, 0.6843], ["O", 0.0256, 0.5792, 0.7238], ["O", 0.5392, 0.9162, 0.5654], ["O", 0.1943, 0.843, 0.7449], ["O", 0.7336, 0.1824, 0.5262], ["O", 0.3802, 0.9827, 0.7135], ["Hf", 0.3461, 0.0615, 0.8848], ["Hf", 0.8201, 0.4909, 0.8366], ["O", 0.9862, 0.7559, 0.5621], ["Hf", 0.6041, 0.549, 0.9242], ["O", 0.1784, 0.5896, 0.8], ["O", 0.2956, 0.1325, 0.5381], ["O", 0.3573, 0.5456, 0.5275], ["Hf", 0.6265, 0.065, 0.5523], ["O", 0.9193, 0.8974, 0.4923], ["O", 0.5237, 0.3941, 0.5263], ["O", 0.8804, 0.3427, 0.4988], ["Hf", 0.3038, 0.2976, 0.6408], ["La", 0.7887, 0.4612, 0.6378], ["O", 0.0985, 0.2448, 0.5978], ["O", 0.9564, 0.1099, 0.5406], ["O", 0.0573, 0.7781, 0.9432], ["O", 0.9141, 0.8987, 0.615], ["O", 0.5578, 0.2859, 0.7691], ["O", 0.895, 0.9354, 0.9739], ["O", 0.0746, 0.3539, 0.8911], ["O", 0.1326, 0.3023, 0.5164], ["La", 0.2321, 0.628, 0.6431], ["Hf", 0.1392, 0.6775, 0.7509], ["O", 0.3956, 0.3626, 0.6853], ["O", 0.5399, 0.3994, 0.6147], ["O", 0.6552, 0.0286, 0.7677], ["Hf", 0.1837, 0.2563, 0.9222], ["Hf", 0.5058, 0.4822, 0.6702], ["La", 0.3407, 0.6683, 0.8505], ["Hf", 0.2281, 0.4377, 0.5305], ["La", 0.7101, 0.2269, 0.9074], ["Hf", 0.9409, 0.7776, 0.8305], ["O", 0.8422, 0.1197, 0.7924], ["O", 0.207, 0.5409, 0.8758], ["O", 0.4972, 0.0337, 0.9019], ["O", 0.1885, 0.1573, 0.8716], ["Hf", 0.7925, 0.0014, 0.6356], ["O", 0.9715, 0.3442, 0.6609], ["O", 0.4403, 0.1738, 0.6487], ["Hf", 0.514, 0.2541, 0.8267], ["La", 0.1733, 0.0478, 0.7294], ["O", 0.3861, 0.8834, 0.4731]]}, "structure_after_r2scan": {"lattice_angstrom": [[12.012, 0.0, 0.0], [0.0, 12.012, 0.0], [0.0, 0.0, 32.648]], "sites_fractional": [["In", 0.0011, 0.9877, 0.4528], ["In", 0.2116, 0.2212, 0.4574], ["In", 0.9964, 0.4148, 0.4765], ["In", 0.2601, 0.7639, 0.4458], ["In", 0.4879, 0.9902, 0.4512], ["In", 0.7434, 0.2441, 0.4686], ["In", 0.4542, 0.4497, 0.4733], ["In", 0.7877, 0.7723, 0.4632], ["P", 0.1103, 0.3614, 0.4124], ["As", 0.3662, 0.1278, 0.4107], ["P", 0.1183, 0.8703, 0.4048], ["As", 0.3804, 0.6034, 0.4177], ["P", 0.6149, 0.3685, 0.4231], ["As", 0.862, 0.1211, 0.4159], ["P", 0.6355, 0.871, 0.4162], ["As", 0.8861, 0.6061, 0.4244], ["In", 0.9924, 0.2394, 0.367], ["In", 0.2441, 0.9998, 0.3651], ["In", 0.9908, 0.7325, 0.3686], ["In", 0.2395, 0.4942, 0.3695], ["In", 0.5061, 0.252, 0.3691], ["In", 0.7421, 0.9972, 0.3672], ["In", 0.5061, 0.7442, 0.3707], ["In", 0.7446, 0.5011, 0.374], ["P", 0.125, 0.125, 0.3219], ["As", 0.375, 0.375, 0.3219], ["P", 0.125, 0.625, 0.3219], ["As", 0.375, 0.875, 0.3219], ["P", 0.625, 0.125, 0.3219], ["As", 0.875, 0.375, 0.3219], ["P", 0.625, 0.625, 0.3219], ["As", 0.875, 0.875, 0.3219], ["In", 0.004, 0.0, 0.2759], ["In", 0.246, 0.25, 0.2759], ["In", 0.004, 0.5, 0.2759], ["In", 0.246, 0.75, 0.2759], ["In", 0.504, 0.0, 0.2759], ["In", 0.746, 0.25, 0.2759], ["In", 0.504, 0.5, 0.2759], ["In", 0.746, 0.75, 0.2759], ["P", 0.125, 0.375, 0.2299], ["As", 0.375, 0.125, 0.2299], ["P", 0.125, 0.875, 0.2299], ["As", 0.375, 0.625, 0.2299], ["P", 0.625, 0.375, 0.2299], ["As", 0.875, 0.125, 0.2299], ["P", 0.625, 0.875, 0.2299], ["As", 0.875, 0.625, 0.2299], ["In", 0.004, 0.25, 0.184], ["In", 0.246, 0.0, 0.184], ["In", 0.004, 0.75, 0.184], ["In", 0.246, 0.5, 0.184], ["In", 0.504, 0.25, 0.184], ["In", 0.746, 0.0, 0.184], ["In", 0.504, 0.75, 0.184], ["In", 0.746, 0.5, 0.184], ["P", 0.125, 0.125, 0.138], ["As", 0.375, 0.375, 0.138], ["P", 0.125, 0.625, 0.138], ["As", 0.375, 0.875, 0.138], ["P", 0.625, 0.125, 0.138], ["As", 0.875, 0.375, 0.138], ["P", 0.625, 0.625, 0.138], ["As", 0.875, 0.875, 0.138], ["In", 0.0057, 0.0007, 0.0922], ["In", 0.2534, 0.2463, 0.0909], ["In", 0.0012, 0.5055, 0.0925], ["In", 0.2448, 0.7511, 0.0888], ["In", 0.503, 0.0027, 0.0906], ["In", 0.7501, 0.2467, 0.0932], ["In", 0.4946, 0.5057, 0.0907], ["In", 0.75, 0.7497, 0.0923], ["P", 0.1185, 0.371, 0.0496], ["As", 0.3959, 0.1431, 0.0399], ["P", 0.1402, 0.8992, 0.0438], ["As", 0.354, 0.613, 0.0379], ["P", 0.6397, 0.3889, 0.0525], ["As", 0.8671, 0.1142, 0.0453], ["P", 0.6284, 0.8746, 0.048], ["As", 0.8962, 0.6484, 0.0438], ["In", 0.0124, 0.2299, 0.0066], ["In", 0.2529, 0.0361, 0.9944], ["In", 0.9995, 0.804, 0.997], ["In", 0.2035, 0.4842, 0.9925], ["In", 0.548, 0.2696, 0.9988], ["In", 0.7342, 0.9986, 0.9955], ["In", 0.5105, 0.739, 0.0058], ["In", 0.7524, 0.5222, 0.0086], ["O", 0.7496, 0.9353, 0.5605], ["Hf", 0.6504, 0.7686, 0.5685], ["O", 0.8756, 0.1151, 0.6192], ["O", 0.5395, 0.5074, 0.7356], ["Hf", 0.7359, 0.0166, 0.8224], ["O", 0.5855, 0.713, 0.9051], ["O", 0.7888, 0.4633, 0.9507], ["O", 0.5075, 0.741, 0.7012], ["O", 0.1758, 0.7734, 0.5005], ["Hf", 0.9236, 0.9201, 0.5532], ["O", 0.8075, 0.6371, 0.814], ["O", 0.837, 0.3596, 0.8784], ["O", 0.6666, 0.8779, 0.8534], ["O", 0.9893, 0.2958, 0.9489], ["Hf", 0.6629, 0.3734, 0.7453], ["O", 0.7062, 0.5462, 0.878], ["O", 0.6635, 0.1596, 0.9743], ["Hf", 0.1245, 0.6333, 0.9068], ["O", 0.6377, 0.0606, 0.6145], ["O", 0.7628, 0.69, 0.606], ["O", 0.9024, 0.3817, 0.5754], ["O", 0.5631, 0.6554, 0.8183], ["O", 0.392, 0.72, 0.7727], ["Hf", 0.0169, 0.1554, 0.6542], ["O", 0.621, 0.6169, 0.9813], ["O", 0.9465, 0.4357, 0.8058], ["O", 0.2486, 0.64, 0.7115], ["O", 0.5212, 0.399, 0.956], ["O", 0.6193, 0.348, 0.685], ["Hf", 0.94, 0.4349, 0.9203], ["Hf", 0.031, 0.4074, 0.615], ["O", 0.9427, 0.5469, 0.6275], ["La", 0.9655, 0.3576, 0.7361], ["O", 0.6677, 0.1295, 0.6871], ["O", 0.7027, 0.7422, 0.5147], ["O", 0.4001, 0.1445, 0.8283], ["Hf", 0.542, 0.6601, 0.7577], ["La", 0.3057, 0.9091, 0.536], ["Hf", 0.6725, 0.726, 0.6767], ["O", 0.0216, 0.9555, 0.9046], ["O", 0.315, 0.1741, 0.7496], ["O", 0.0785, 0.7487, 0.646], ["O", 0.3268, 0.329, 0.4896], ["O", 0.0982, 0.9622, 0.5662], ["O", 0.0924, 0.9993, 0.6577], ["La", 0.4953, 0.1111, 0.7322], ["O", 0.3219, 0.3333, 0.5784], ["Hf", 0.0988, 0.4595, 0.8322], ["O", 0.1817, 0.1929, 0.6711], ["Hf", 0.2549, 0.2203, 0.8027], ["Hf", 0.6846, 0.7077, 0.8553], ["O", 0.6468, 0.8542, 0.6386], ["O", 0.9716, 0.7376, 0.7754], ["O", 0.7909, 0.2679, 0.7414], ["Hf", 0.4092, 0.3706, 0.9058], ["Hf", 0.1659, 0.8841, 0.6235], ["O", 0.3398, 0.2123, 0.9168], ["Hf", 0.3357, 0.7922, 0.7187], ["O", 0.3027, 0.9715, 0.6033], ["O", 0.8937, 0.8945, 0.8365], ["O", 0.6456, 0.1456, 0.8421], ["O", 0.9672, 0.1466, 0.7126], ["O", 0.6428, 0.5726, 0.6616], ["O", 0.8343, 0.751, 0.8888], ["Hf", 0.4149, 0.2258, 0.5355], ["O", 0.7278, 0.2784, 0.6024], ["Hf", 0.8002, 0.097, 0.7322], ["Hf", 0.8562, 0.6426, 0.7444], ["O", 0.6961, 0.7151, 0.7406], ["O", 0.1195, 0.0846, 0.4821], ["O", 0.2961, 0.8129, 0.6576], ["O", 0.0819, 0.7593, 0.8659], ["O", 0.5767, 0.6123, 0.5689], ["O", 0.4814, 0.8596, 0.9641], ["Hf", 0.5976, 0.2218, 0.6383], ["O", 0.5134, 0.1755, 0.5788], ["O", 0.8314, 0.066, 0.878], ["O", 0.5634, 0.3109, 0.8873], ["O", 0.6656, 0.3861, 0.8108], ["O", 0.1585, 0.3527, 0.7921], ["O", 0.791, 0.4893, 0.7473], ["Hf", 0.1142, 0.6723, 0.5416], ["O", 0.4088, 0.5555, 0.628], ["La", 0.0206, 0.0595, 0.8393], ["Hf", 0.8584, 0.9135, 0.906], ["O", 0.7012, 0.9585, 0.9334], ["O", 0.4559, 0.5328, 0.898], ["La", 0.4544, 0.9538, 0.6401], ["Hf", 0.1729, 0.8748, 0.9043], ["O", 0.82, 0.9646, 0.6951], ["Hf", 0.9234, 0.715, 0.6285], ["Hf", 0.5639, 0.8831, 0.9143], ["Hf", 0.1087, 0.1332, 0.5441], ["O", 0.2261, 0.9588, 0.8557], ["O", 0.1467, 0.1635, 0.9732], ["O", 0.9835, 0.5648, 0.875], ["O", 0.1821, 0.4107, 0.6434], ["Hf", 0.8492, 0.2261, 0.5647], ["O", 0.2177, 0.7506, 0.5799], ["O", 0.113, 0.5299, 0.5008], ["O", 0.2707, 0.7314, 0.8983], ["O", 0.2608, 0.3909, 0.9432], ["O", 0.139, 0.52, 0.5775], ["O", 0.2672, 0.9861, 0.9349], ["O", 0.0665, 0.5288, 0.9529], ["Hf", 0.4679, 0.4929, 0.5737], ["O", 0.3842, 0.3552, 0.8431], ["O", 0.1349, 0.113, 0.7879], ["O", 0.5007, 0.0884, 0.5058], ["O", 0.8439, 0.7064, 0.685], ["O", 0.0047, 0.5671, 0.7267], ["O", 0.5246, 0.8965, 0.5636], ["O", 0.186, 0.8341, 0.7431], ["O", 0.7224, 0.1623, 0.5264], ["O", 0.3787, 0.9576, 0.7132], ["Hf", 0.3336, 0.0707, 0.8805], ["Hf", 0.7959, 0.4635, 0.8327], ["O", 0.9767, 0.7438, 0.5617], ["Hf", 0.6029, 0.5387, 0.9268], ["O", 0.1623, 0.5984, 0.8007], ["O", 0.2788, 0.1238, 0.5373], ["O", 0.3503, 0.5305, 0.5289], ["Hf", 0.6139, 0.0473, 0.5529], ["O", 0.9085, 0.8824, 0.4917], ["O", 0.5154, 0.3748, 0.528], ["O", 0.8695, 0.3199, 0.5007], ["Hf", 0.2954, 0.2875, 0.6458], ["La", 0.7498, 0.477, 0.6114], ["O", 0.064, 0.2297, 0.5941], ["O", 0.9412, 0.0897, 0.5392], ["O", 0.1032, 0.7621, 0.9494], ["O", 0.8972, 0.8834, 0.615], ["O", 0.5404, 0.2704, 0.7664], ["O", 0.8779, 0.9003, 0.9698], ["O", 0.0714, 0.3617, 0.8833], ["O", 0.1177, 0.2955, 0.5146], ["La", 0.228, 0.6108, 0.6419], ["Hf", 0.1216, 0.6727, 0.7502], ["O", 0.3746, 0.3759, 0.6851], ["O", 0.5434, 0.3916, 0.6165], ["O", 0.6666, 0.0296, 0.7664], ["Hf", 0.1652, 0.2618, 0.921], ["Hf", 0.502, 0.472, 0.6726], ["La", 0.3559, 0.6375, 0.8449], ["Hf", 0.2207, 0.4248, 0.534], ["La", 0.7212, 0.2095, 0.9068], ["Hf", 0.9413, 0.7367, 0.8376], ["O", 0.867, 0.0795, 0.7906], ["O", 0.2162, 0.5272, 0.8733], ["O", 0.4744, 0.9934, 0.888], ["O", 0.1834, 0.1769, 0.8665], ["Hf", 0.7758, 0.9838, 0.6389], ["O", 0.9689, 0.3262, 0.6629], ["O", 0.4413, 0.164, 0.6575], ["Hf", 0.5288, 0.2659, 0.8283], ["La", 0.1841, 0.0404, 0.7251], ["O", 0.3761, 0.8739, 0.4715]]}, "definitions": "The barrier for holes is the channel's valence edge less the insulator's, and that for electrons is the insulator's conduction edge less the channel's. By our own rule, the glass's valence edge passes over one filled level for every 20 anions, which in oxides usually puts it 0.2 to 0.7 eV under the highest, and with nitrogen can put it further. Its conduction edge passes over up to as many empty levels that are spread over fewer than ten atoms.", "run_times": ["r²SCAN and HSE06 on the channel's crystal in our DFT code (8 atoms): 118 s on 16 vCPUs (AMD EPYC).", "melt, quench and vibrations of the glass with PET-MAD, 6 runs (87 atoms): 775 to 842 s each on 4 vCPUs (Intel Xeon).", "r²SCAN relaxation of the glass in our DFT code, 6 runs (87 atoms): 113 to 552 s each on 16 vCPUs (AMD EPYC, Intel Xeon).", "levels of the glass in our DFT code, once with HSE06 and twice with dielectric-dependent PBE0, 6 runs (87 atoms): 281 to 565 s each on 16 vCPUs (AMD EPYC).", "melt and quench of the insulator on the channel with PET-MAD, 10 runs (245 atoms): 1,143 to 1,489 s each on 16 vCPUs (AMD EPYC).", "r²SCAN relaxation of the stack in our DFT code, 10 runs (245 atoms): 342 to 859 s each on 16 vCPUs (AMD EPYC, Intel Xeon)."]}